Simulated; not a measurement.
{"formula": "Sc3RuPd2Ge3", "space_group": "Amm2", "property": "Mössbauer parameters", "of": {"nucleus": "99Ru"}, "method": {"name": "r²SCAN", "program": "dft", "known_error": "In our tests its isomer shifts missed 11 measured ones by 0.06 mm/s on average, of a range of 1.9."}, "notes": ["The parameters are for atoms at rest. Velocities are for the γ ray of 89.4 keV. The coupling is eQVzz, for the excited level's tabulated quadrupole moment Q of +231 mb (Stone, IAEA, INDC(NDS)-0833, 2021).", "The isomer shift is against Ru metal, from the density at the nucleus by a straight line that is fitted to the measured shifts of 11 sites. Four of those are complex ions, which we calculated in salts of our own choice. We haven't compared this nucleus's calculated couplings with measured ones.", "Where the asymmetry is near 1, the signs and Vzz's axis say little."], "caution": "Some of these results are doubtful; see the notes after them.", "values": {"sites": {"Ru": {"isomer_shift_mm_per_s": -0.39, "quadrupole_coupling_mm_per_s": -0.23, "Vzz_1e21_V_per_m2": -2.99, "asymmetry": 0.9, "Vzz_axis": "along b"}}}, "structure": {"cell": {"a": 3.861, "b": 11.646, "c": 6.735}, "sites": [["Sc", "2a", 0, 0, 0], ["Sc", "4d", 0, 0.2084, 0.3646], ["Ru", "2b", 0.5, 0, 0.3327], ["Pd", "4e", 0.5, 0.124, 0.6997], ["Ge", "2a", 0, 0, 0.5666], ["Ge", "4e", 0.5, 0.1647, 0.0772]], "relaxed_in": "r²SCAN", "starting_structure": "a calculated one from the Open Quantum Materials Database"}, "ground_state": {"method": "r²SCAN", "program": "dft", "energy_above_hull_meV_per_atom": 9, "magnetic_order": "none"}, "notes_on_the_results": {"notes": ["At Ru, a coarser mesh of k-points changes the quadrupole coupling by 0.01 mm/s.", "By Löwdin's projections, Ru's d orbitals hold 7.49 electrons, and dxy + dx²−y² − (dxz + dyz)/2 − dz² is −0.05, with z along the axis of Vzz. These counts move charge from anions to cations, so they compare only between sites with like neighbours, and to about 0.03 electron. A positive imbalance makes Vzz more positive, but uneven p orbitals, which aren't counted, often outweigh it."]}, "run_times": {"this_property": ["r²SCAN single point with electric field gradients, 2 runs (9 atoms): 22 s (1,200 k-points) and 42 s (2,592 k-points) on 16 vCPUs (AMD EPYC).", "r²SCAN single point (9 atoms, 540 k-points): 58 s on 4 vCPUs (AMD EPYC).", "Together these used 21 vCPU-minutes."]}}